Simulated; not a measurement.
{"formula": "Ag3Au4Sn", "space_group": "I4/mmm", "property": "plasma frequency and Fermi velocity", "method": {"name": "r²SCAN", "program": "The DFT code and BoltzTraP2 26.3.1", "known_error": "In our tests on 28 metals, its plasma frequencies missed the measured ones by 13% in the median and were mostly too high, most of all in the magnets Fe and FeSn, at 1.7 and 2.6 times the measured."}, "notes": ["BoltzTraP2 interpolated the bands from 335 irreducible k-points. The sums over the Fermi surface are at 300 K, without spin–orbit coupling. The plasma frequency is Drude's, unscreened. All electrons are taken to have one mean free path λ, which isn't calculated. Correlations that make electrons heavier are left out."], "values": {"plasma_frequency_eV": 6.62, "rms_fermi_velocity_1e5_m_per_s": 11.0, "resistivity_times_mean_free_path_1e-16_ohm_m2": 13.1, "lowest_plasma_frequency_eV": 5.45, "highest_plasma_frequency_eV": 7.14, "resistivity_times_mean_free_path_along_best_axis_1e-16_ohm_m2": 11.3, "resistivity_times_mean_free_path_along_worst_axis_1e-16_ohm_m2": 19.4}, "structure": {"cell": {"a": 4.307, "c": 15.643}, "sites": [["Ag", "2a", 0, 0, 0], ["Ag", "4e", 0, 0, 0.2481], ["Au", "8g", 0, 0.5, 0.1272], ["Sn", "2b", 0, 0, 0.5]], "relaxed_in": "r²SCAN", "starting_structure": "a calculated one from the Alexandria database"}, "ground_state": {"method": "r²SCAN", "program": "dft", "energy_above_hull_meV_per_atom": 48, "magnetic_order": "none"}, "notes_on_the_results": {"notes": ["The plasma frequency is 7.14 eV in the ab plane and 5.45 along c, with a root mean square of 6.62. On their own k-mesh, these sums have 0.25 states per eV and atom at the Fermi level.", "The resistivity times λ is 11.3 × 10⁻¹⁶ Ω m² in the ab plane and 19.4 along c, with a harmonic mean of 13.1."]}, "run_times": {"this_property": ["r²SCAN single point with band energies (8 atoms, 400 k-points, bands at 60 k-points): 18 s on 4 vCPUs (AMD EPYC).", "r²SCAN single point with band energies, 4 runs (8 atoms, 400 k-points): from 10 s (bands at 161 k-points) to 17 s (bands at 320 k-points) on 16 vCPUs (AMD EPYC), summing to 57 s.", "BoltzTraP2, band interpolation and Boltzmann transport, 3 runs (8 atoms, 5 bands): from 11 s (161 irreducible k-points) to 17 s (60 irreducible k-points) on 4 vCPUs (AMD EPYC), summing to 44 s.", "Together these used 19 vCPU-minutes."]}}